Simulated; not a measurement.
{"formula": "RbCuCdS2", "space_group": "Cmme", "property": "orbital make-up of the electronic states", "method": {"name": "r²SCAN+rVV10, with Löwdin's projections of the states", "program": "our DFT code", "known_error": "In our tests on 61 crystals, our DFT code and VASP agreed within 0.05 eV on a centre and 1 point on a share nine times in ten, but another choice of orbitals often changes a share by 10 to 60% of itself, and typically moves a centre by 0.1 eV, or by 0.3 for an early metal's d and 0.7 for a metal's p."}, "notes": ["Our DFT code projects the states on free atoms' orbitals, made orthogonal by Löwdin's method, and our own script averages over energy, so counts and shares are approximate.", "A shell's centre is the mean energy of the middle 80% of its filled states, over all its element's atoms, and its marks are the means around their 10% and 90% points. Its count includes its share of the bonds, so a formally empty shell has one too.", "In our tests against measurement (in arXiv:1505.05245 and arXiv:2007.11150), r²SCAN put the d states of Zn and Cd 1.6 to 3.2 eV too high.", "Energies are from the valence-band top, and states are counted down to −12 eV, or −17 for Rb 4p, Cd 4d and S 3p. A shell may have gaps between its marks, so its centre is a mean and needn't be a level. Weight in a distant band can pull a mark far out, and the centre too.", "The shares of the highest filled and the lowest empty state are means over any states that are degenerate with them. Those within 0.3 eV can differ, since a flatter band nearby can outweigh that state.", "These states are calculated without spin–orbit coupling, which would split Rb 4p.", "The remaining notes are on the crystal's structure and ground state.", "r²SCAN+rVV10 puts Cu's and Ag's filled d levels too high, so such a compound's gap is typically 0.6 to 1.1 eV too narrow, and can close."], "caution": "Some of these results are doubtful; see the notes after them.", "structure": {"cell": {"a": 6.392, "b": 13.908, "c": 5.556}, "sites": [["Rb", "4g", 0, 0.25, 0.2414], ["Cu", "4c", 0, 0, 0], ["Cd", "4b", 0.25, 0, 0.5], ["S", "8m", 0, 0.112, 0.7364]], "relaxed_in": "r²SCAN+rVV10", "starting_structure": "a calculated one from the Alexandria database"}, "values": {"filled_shells": {"Rb 4p": {"electrons_per_atom": 6.0, "centre_eV": -10.85, "lower_mark_eV": -11.0, "upper_mark_eV": -10.7}, "Cu 3d": {"electrons_per_atom": 9.7, "centre_eV": -1.47, "lower_mark_eV": -3.1, "upper_mark_eV": -0.5}, "Cd 4d": {"electrons_per_atom": 10.0, "centre_eV": -8.15, "lower_mark_eV": -8.4, "upper_mark_eV": -7.8}, "S 3p": {"electrons_per_atom": 5.1, "centre_eV": -2.46, "lower_mark_eV": -4.5, "upper_mark_eV": -0.5}}, "shares_within_0.3_eV_of_the_valence_band_top_percent": {"Cu 3d": 50, "S 3p": 41, "Cd 4d": 1, "the rest": 8}, "shares_within_0.3_eV_of_the_conduction_band_bottom_percent": {"S 3p": 16, "Cu 3d": 9, "the rest": 74}, "shares_of_the_highest_filled_state_percent": {"Cu 3d": 50, "S 3p": 38, "Cd 4d": 1, "the rest": 11}, "shares_of_the_lowest_empty_state_percent": {"Cu 3d": 13, "S 3p": 11, "the rest": 76}}, "ground_state": {"method": "r²SCAN+rVV10", "program": "our DFT code", "energy_above_hull_meV_per_atom": 15, "magnetic_order": "none"}, "notes_on_the_results": {"notes": ["The highest energy at which Rb 4p holds most of the states is −10.68 eV, and the next band begins 2.00 eV above that.", "The rest of the states lies in shells that aren't named, such as most elements' outer s, or in no orbital, as between the atoms. At the conduction-band bottom it is so large that the named shells are a poor description. Most metals' empty p shells aren't projected on, so their neighbours' counts and shares take in part of that weight.", "The remaining notes are on the crystal's structure and ground state.", "The crystal's relaxation moved far from the starting structure.", "The crystal's relaxation began in space group P2/c with 10 atoms in the primitive cell, and ended within 0.03 Å of the higher symmetry of space group Cmme."]}, "run_times": {"this_property": ["Our DFT code, r²SCAN+rVV10 single point with density of states (10 atoms, 100 k-points, 800-point k-mesh for the density of states): 45 s on 16 vCPUs (Intel Xeon)."]}}